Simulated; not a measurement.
{"formula": "Na3Ga3GeO8", "space_group": "R-3m", "property": "spin–orbit splittings at the band edges", "method": {"name": "r²SCAN with spin–orbit coupling", "program": "dft", "known_error": "In our tests on 11 semiconductors with no atom heavier than tellurium, r²SCAN's split-off energies were typically 5% under the measured ones (in Carrier and Wei, arXiv:cond-mat/0403409), while its gaps are usually too narrow, and its spin splittings have had only one test against measurement (Sakano et al., arXiv:1205.3005)."}, "notes": ["The bands, and so the gap, were made self-consistent with spin–orbit coupling, with no atom moved.", "The crystal has an inversion, which with time reversal keeps every level twofold, so no band's spins are split.", "Coordinates of k are in the reciprocal axes of the conventional cell.", "The remaining notes are on the crystal's structure and ground state.", "The gap in r²SCAN is typically 20 to 30% too narrow, by our tests."], "structure": {"cell": {"a": 5.874, "c": 16.252}, "sites": [["Na", "9d", 0.5, 0, 0.5], ["Ga", "9e", 0.5, 0, 0], ["Ge", "3a", 0, 0, 0], ["O", "6c", 0, 0, 0.2695], ["O", "18h", 0.1592, 0.8408, 0.0632]], "relaxed_in": "r²SCAN", "starting_structure": "a calculated one from the Alexandria database"}, "values": {"r²SCAN_gap_without_the_coupling_eV": 4.14, "r²SCAN_gap_with_the_coupling_eV": 4.14, "valence_top_at": "near k = (0.48, 0, 0.6)", "conduction_bottom_at": "Γ", "valence_spin_splitting_meV": 0, "valence_spin_splitting_coefficient_α_eV_Å": 0, "conduction_spin_splitting_meV": 0, "conduction_spin_splitting_coefficient_α_eV_Å": 0}, "ground_state": {"method": "r²SCAN", "program": "dft", "energy_above_hull_meV_per_atom": 10, "magnetic_order": "none"}, "notes_on_the_results": {"notes": ["Without the coupling, neither edge is a threefold level that lies clear of the other bands, so no split-off energy is given."]}, "run_times": {"this_property": ["r²SCAN+SOC single point with band energies (15 atoms, 4×4×4 k-mesh, with a search for the band edges over many further k-points): 9 s on 16 vCPUs (Intel Xeon)."]}}